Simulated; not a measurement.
{"formula": "CaB4S7", "space_group": "Pmn2_1", "property": "point defect", "of": {"defect": "S vacancy", "site": ["S", "4b", 0.1232, 0.3328, 0.4668]}, "method": {"name": "DD-RSH-CAM supercell at one k-point, with the atoms held where r²SCAN left them after a search in PBEsol, and corrected for its size", "program": "VASP 6.6.1, with our DFT code for the band gap and the permittivities, and pydefect 0.10.1 for the correction", "known_error": "Seven anion vacancies' levels were 0.2 eV from measured ones on average."}, "notes": ["Only the nearest neighbours are listed, so longer bonds may be left out.", "The remaining notes are on the crystal's structure and ground state.", "The gap in r²SCAN is typically 20 to 30% too narrow, by our tests."], "caution": "Some of these results are doubtful; see the notes after them.", "structure": {"cell": {"a": 13.165, "b": 5.469, "c": 5.27}, "sites": [["Ca", "2a", 0, 0.1569, 0], ["B", "4b", 0.1228, 0.6694, 0.3721], ["B", "4b", 0.2475, 0.1744, 0.389], ["S", "2a", 0, 0.8238, 0.4878], ["S", "4b", 0.1232, 0.3328, 0.4668], ["S", "4b", 0.1255, 0.7124, 1.0106], ["S", "4b", 0.2402, 0.8385, 0.5111]], "relaxed_in": "r²SCAN", "starting_structure": "a calculated one from the Alexandria database"}, "values": {"host_band_gap_eV": 4.18, "stable_charges": [2, 0, -1, -2], "further_charges_may_be_stable": true, "transition_levels": [{"charges": "+2/0", "above_valence_band_eV": 2.39, "below_conduction_band_eV": 1.79}, {"charges": "0/-1", "above_valence_band_eV": 2.51, "below_conduction_band_eV": 1.67}, {"charges": "-1/-2", "above_valence_band_eV": 2.84, "below_conduction_band_eV": 1.34}]}, "ground_state": {"method": "r²SCAN", "program": "our DFT code", "energy_above_hull_meV_per_atom": 43, "magnetic_order": "none"}, "notes_on_the_results": {"notes": ["Charges from +2 to −2 were calculated, in a supercell of 96 atoms whose images lie 10.9 Å apart. There, at one mean-value k-point, away from Γ, VASP relaxed 16 defect structures with PBEsol, and then, with r²SCAN, the best at each charge that the defect held. A relaxation stops, often at its first step in the second functional, once it is predicted to gain under 4 meV more in the first or 8 meV in the second, and that gain is counted. One that runs out of steps may have up to 50 meV left. The size correction (after Kumagai and Oba) uses a static permittivity of 11.1 to 17.9 by axis. Of three sites it is on the one that is lowest at a charge of +2, by 0.36 and 0.77 eV in PBEsol. Its other charges were started only there, and on another site its levels may differ. Of the four sites that S has, only three were calculated.", "VASP then ran DD-RSH-CAM on five of the defect's structures and on the perfect cell, with the atoms held. Those are the states that were stable in r²SCAN or might become so, and the hybrid hasn't tested any other charge. The valence-band top is the perfect cell's highest level, moved by r²SCAN's step from its k-point to the true top, and the gap of 4.2 eV is DD-RSH-CAM's by our DFT code. DD-RSH-CAM's share of exact exchange falls from 100% at short range to 17% at long range, which is the inverse of the crystal's electronic permittivity, and is half way between at 0.4 Å.", "As the Fermi level rises through the gap, the defect's charge goes from +2 to 0, then −1, then −2. (+2/0) lies 2.39 eV above the valence-band top and 1.79 eV below the conduction-band bottom. It takes more than one electron at once (negative U), and there the charge +1 lies 0.17 eV higher. (0/−1) lies 2.51 eV above the valence-band top and 1.67 eV below the conduction-band bottom. (−1/−2) lies 2.84 eV above the valence-band top and 1.34 eV below the conduction-band bottom.", "Counting from the valence-band top, the study from r²SCAN's energies, in HSE06's gap of 3.8 eV, has (+2/0) at 2.13 eV; (0/−1) at 2.25 eV; (−1/−2) at 2.63 eV. That puts (+2/0) 1.65 eV, (0/−1) 1.52 eV and (−1/−2) 1.14 eV below HSE06's conduction-band bottom.", "At a charge of +2, its 2 nearest B (at first 1.90 Å away) move about 0.6 Å outwards. At a charge of 0, its 2 nearest B (at first 1.90 Å away) move about 0.35 Å inwards. At a charge of −1, with one unpaired electron and 67% of the atoms' spin on two B, one B atom nearby moves 1.1 Å, and then has 1 B at 1.63 Å and 2 S at 1.87 Å, while one other B atom moves 0.9 Å. At a charge of −2, one B atom nearby moves 1.2 Å, and then has 1 B at 1.56 Å and 2 S at 1.85 to 1.90 Å, while one other B atom moves 1.0 Å.", "The study in r²SCAN has these doubts, which the hybrid hasn't tested. With the Fermi level at the conduction-band bottom, B on S's site and a distant vacancy of B together cost 4.7 eV less, so there this vacancy may turn into such a pair."]}, "run_times": {"this_property": ["Our DFT code, r²SCAN DFPT permittivity and Born charges with their ground state (24 atoms, 36 k-points, further k-points of its own for the field's response): 22 s on 16 vCPUs (AMD EPYC).", "Our DFT code, RPA@r²SCAN dielectric matrix at one q-point with its ground state (24 atoms, 2 k-points, 1,583 empty bands, 150 eV screening cutoff): 76 s on 16 vCPUs (Intel Xeon).", "Our DFT code, DD-RSH-CAM single point (24 atoms, 18 k-points): 68 s on 16 vCPUs (Intel Xeon).", "Our DFT code, DD-RSH-CAM's screened stand-in single point with band energies (24 atoms, 18 k-points, bands at 6 k-points): 3.0 min on 16 vCPUs (Intel Xeon).", "Our DFT code, r²SCAN single point (24 atoms, 36 k-points): 22 s on 4 vCPUs (Intel Xeon).", "Our DFT code, HSE06 single point with band energies (24 atoms, 18 k-points, bands at 6 k-points): 99 s on 16 vCPUs (AMD EPYC).", "Our DFT code, r²SCAN single point with band energies (24 atoms, 64 k-points, bands at 4 k-points): 52 s on 4 vCPUs (Intel Xeon).", "Our DFT code, r²SCAN DFPT Γ-point phonons, permittivity and Born charges with their ground state (24 atoms, 36 k-points, further k-points of its own for the field's response): 71 s on 16 vCPUs (AMD EPYC).", "Our DFT code, r²SCAN DFPT Γ-point phonons with their ground state (24 atoms, 100 k-points): 90 s on 16 vCPUs (AMD EPYC).", "pydefect, finite-size charge corrections, 20 runs: 2 to 4 s each on 4 vCPUs (AMD EPYC), summing to 56 s.", "Its runs, timed or not, include those on the perfect crystal, and the semilocal search for the defect's structures."]}}